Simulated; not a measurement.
{"formula": "Ag6(AsF6)F6", "space_group": "R-3", "property": "a calculation that gave no result", "of": {"calculation": "the phonons' Boltzmann equation", "settings": {"functional": "r2SCAN", "temperature": 300, "grain": 100}}, "method": {"name": "the phonons' Boltzmann equation, for the crystal as relaxed in r²SCAN", "program": "dft"}, "notes": ["The remaining notes are on the crystal's structure and ground state.", "Without a U, r²SCAN can turn an insulating oxide or halide with moments into a metal.", "r²SCAN can give a metal moments that are too large, or that the real one lacks, and can choose the wrong order."], "caution": "The crystal's structure or ground state is in some doubt; see the notes after the results.", "structure": {"cell": {"a": 10.173, "c": 9.873}, "sites": [["Ag", "18f", 0.0333, 0.2406, 0.6414], ["As", "3a", 0, 0, 0], ["F", "18f", 0.0171, 0.2323, 0.3939], ["F", "18f", 0.0594, 0.1603, 0.8982]], "relaxed_in": "r²SCAN", "starting_structure": "a calculated one from the Open Quantum Materials Database"}, "ground_state": {"method": "r²SCAN", "program": "dft", "energy_above_hull_meV_per_atom": 32, "magnetic_order": "ferromagnetic", "kind_of_order_is_decided_in_this_method": false}, "notes_on_the_results": {"notes": ["The conductivity isn't settled, since in 14 of the 37 pairs of displaced supercells the electrons settled with other magnetic moments than the crystal's at rest. The supercells have other k-points and another smearing than the ground state, which can change a metal's moments too.", "The remaining notes are on the crystal's structure and ground state.", "The magnetic order is undecided, since a rougher run with opposed spins, which are slight within the atomic spheres, ended near or below parallel spins and wasn't followed up.", "The ground state's Fermi level lies about 0.2 eV below a gap of about 1.2 eV, with 1 hole between them for every 19 atoms."]}, "run_times": {"this_calculation": ["Drawing of randomly displaced supercells: 2 s on 4 vCPUs (AMD EPYC).", "r²SCAN single point, 78 runs (spin-polarised): from 38 s (57 atoms, 18 k-points) to 5.0 min (95 atoms, 18 k-points) on 16 vCPUs, summing to 2.3 h.", "Together these used 38 vCPU-hours."]}}